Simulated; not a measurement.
{"formula": "AgNpO2(SeO3)", "space_group": "P2_1/c", "property": "magnetic ground state among collinear orders", "method": {"name": "r²SCAN", "program": "dft", "known_error": "On compounds of Ce, Yb and the actinides in our tests, it told rightly whether a magnet has a net moment or is an antiferromagnet in 29 of 41, and gave moments to 30 of 43 that have no magnetic order."}, "notes": ["The moments are spins alone, and a site's is that within a sphere whose radius is about 0.4 of its atom's shortest bond.", "A label such as O3 counts that element's sites, in the structure's order.", "The values with spin–orbit coupling rest on a further run, with no atom moved and the spins started along c. All the others leave it out. A small change in an actinide's spin doesn't show that the coupling matters little.", "A real form can lie above another if it is made at high pressure or temperature. DFT can also misrank two forms, as r²SCAN puts rutile above anatase, and hcp Co above bcc.", "A partly filled 5f shell has several states in r²SCAN, and a calculation can end in one that is up to 0.1 eV per atom above the lowest, with another gap and another ranking of the magnetic orders.", "The moments on neptunium are the spins alone, without the orbital moment, which opposes the spin and is usually as large or larger. The real moments on neptunium, and their order, may be quite different, or they may vanish.", "r²SCAN puts the filled 5f levels of neptunium too high and the empty ones too low, so the real gap may be much wider than r²SCAN's, as it was by 1.5 to 2 eV in our tests of three dioxides."], "caution": "Some of these results are doubtful; see the notes after them.", "values": {"magnetic_order": "antiferromagnetic", "kind_of_order_is_decided_in_this_method": false, "net_moment_μB_per_formula_unit": 0.0, "site_moments_μB": {"Np": [1.6, -1.6], "O3": [0.08, -0.08], "O4": [0.09, -0.09]}, "with_spin_orbit": {"sizes_of_spin_moments_μB": {"Np": 1.52}}, "without_it_on_the_same_k_points": {"sizes_of_spin_moments_μB": {"Np": 1.6}}}, "structure": {"cell": {"a": 4.312, "b": 9.626, "c": 11.883, "beta": 105.08}, "sites": [["Ag", "4e", 0.1075, 0.1067, 0.4092], ["Np", "4e", 0.4933, 0.1592, 0.7417], ["Se", "4e", 0.172, 0.5844, 0.3898], ["O", "4e", 0.0177, 0.0424, 0.7896], ["O", "4e", 0.0357, 0.7312, 0.3124], ["O", "4e", 0.3851, 0.0653, 0.6005], ["O", "4e", 0.4007, 0.7524, 0.6171], ["O", "4e", 0.4613, 0.0862, 0.1389]], "relaxed_in": "r²SCAN", "starting_structure": "a measured one from the Crystallography Open Database"}, "ground_state": {"method": "r²SCAN", "program": "dft", "energy_above_hull_meV_per_atom": 15}, "notes_on_the_results": {"notes": ["By their coarse meshes of k-points, the list's energies can be several meV off.", "The crystal lies 15 meV per atom above another structure of this formula, a measured one (COD 4313777) in space group P-1.", "The magnetic order is undecided, since the lowest states are too close to rank with confidence. One of them has a net moment of 1.0 μB per formula unit, and the values are for another. Spins are parallel out to 4.82 Å, and opposed in all of the Np–Np pairs at 6.19 Å and in none at 6.46 Å. The spins form alternating (001) layers, 5.7 Å apart.", "This is the lowest state found from 14 collinear starts. The list's distances and energies, per Np, are from rougher runs with fewer k-points, on the structure relaxed from parallel spins. With the full k-points, and relaxed only where that promised a gain, this state lies 0.5 meV per Np below parallel spins. Relaxing this order promised next to no gain, so its structure is the one to which the parallel start relaxed. The list leaves out further states, from −10.4 up."]}}